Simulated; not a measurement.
{"series": "Responses to fields and strains: ZrO2 with 2 Al on cation sites, 1 anion vacancy and n uncompensated anion vacancies, in a cell of 32 formula units, stress-free", "what_changes": "the number n", "about": "These values are gathered from the members' own records, and the series may have further members that aren't given here. A pair of members is compared in the methods that have both. The methods disagree on it if two put it in opposite orders, each by more than any stated margin, and it's otherwise too close to tell if one is within that margin. Signs are counted likewise. A percentage is null where the mean size is within the margin. Agreement between methods doesn't show that they're right.", "quantities": [{"quantity": "the polar phase's mean static permittivity", "methods_and_checks": ["DFT, for one domain at 0 K, from structures that the learned potential PET-MAD proposed. Each functional has its own relaxations. Against measurements, the static permittivity of stress-free cells in r²SCAN+rVV10 had errors of −31 to +145% (8 values) in HfO2 and its alloys and −11 to +27% (6 values) in ZrO2 and its alloys."], "members": [{"member": "n = 0 (Zr30Al2O63)", "r²SCAN+rVV10": 29.5, "r²SCAN": 29.7, "PBEsol": 31.2, "LDA": 31.0, "HSE06": 28.1}, {"member": "n = 1 (Zr30Al2O62)", "r²SCAN+rVV10": 27.3, "r²SCAN": 27.4, "PBEsol": 28.4, "LDA": 26.5, "HSE06": 25.9}, {"member": "n = 2 (Zr30Al2O61)", "r²SCAN+rVV10": 25.9, "r²SCAN": 26.4, "PBEsol": 27.2, "LDA": 26.3, "HSE06": 25.0}], "agreement": {"margin": 0.3, "all methods": {"on_each_member's_sign": {"agree": 3, "disagree": 0}, "on_each_pair's_order": {"agree": 2, "disagree": 0, "too_close_to_tell": 1}}, "r²SCAN against r²SCAN+rVV10": {"on_each_member's_sign": {"agree": 3, "disagree": 0}, "on_each_pair's_order": {"agree": 3, "disagree": 0}, "mean_difference": 0.267, "mean_absolute_difference_as_percent_of_the_mean_size": 1.0, "mean_absolute_difference_in_changes_between_members_as_percent_of_their_mean_size": 11.1}, "PBEsol against r²SCAN+rVV10": {"on_each_member's_sign": {"agree": 3, "disagree": 0}, "on_each_pair's_order": {"agree": 3, "disagree": 0}, "mean_difference": 1.37, "mean_absolute_difference_as_percent_of_the_mean_size": 5.0, "mean_absolute_difference_in_changes_between_members_as_percent_of_their_mean_size": 16.7}, "LDA against r²SCAN+rVV10": {"on_each_member's_sign": {"agree": 3, "disagree": 0}, "on_each_pair's_order": {"agree": 2, "disagree": 0, "too_close_to_tell": 1}, "mean_difference": 0.367, "mean_absolute_difference_as_percent_of_the_mean_size": 3.3, "mean_absolute_difference_in_changes_between_members_as_percent_of_their_mean_size": 63.9}, "HSE06 against r²SCAN+rVV10": {"on_each_member's_sign": {"agree": 3, "disagree": 0}, "on_each_pair's_order": {"agree": 3, "disagree": 0}, "mean_difference": -1.23, "mean_absolute_difference_as_percent_of_the_mean_size": 4.5, "mean_absolute_difference_in_changes_between_members_as_percent_of_their_mean_size": 13.9}}}, {"quantity": "the polar phase's e33, in C/m²", "methods_and_checks": ["DFT, for one domain at 0 K, from structures that the learned potential PET-MAD proposed. Each functional has its own relaxations. Signs are for an axis along the polarisation, as counted from the fluorite structure. This quantity wasn't checked against measurements in HfO2 or ZrO2."], "members": [{"member": "n = 0 (Zr30Al2O63)", "r²SCAN+rVV10": -1.41, "r²SCAN": -1.07, "PBEsol": -1.49, "LDA": -2.04, "HSE06": -0.94}, {"member": "n = 1 (Zr30Al2O62)", "r²SCAN+rVV10": -1.72, "r²SCAN": -1.28, "PBEsol": -1.44, "LDA": -1.36, "HSE06": -1.12}, {"member": "n = 2 (Zr30Al2O61)", "r²SCAN+rVV10": -1.17, "r²SCAN": -1.02, "PBEsol": -1.15, "LDA": -1.32, "HSE06": -0.95}], "agreement": {"margin": 0.015, "all methods": {"on_each_member's_sign": {"agree": 3, "disagree": 0}, "on_each_pair's_order": {"agree": 1, "disagree": 1, "too_close_to_tell": 1}}, "r²SCAN against r²SCAN+rVV10": {"on_each_member's_sign": {"agree": 3, "disagree": 0}, "on_each_pair's_order": {"agree": 3, "disagree": 0}, "mean_difference": 0.31, "mean_absolute_difference_as_percent_of_the_mean_size": 21.6, "mean_absolute_difference_in_changes_between_members_as_percent_of_their_mean_size": 52.7}, "PBEsol against r²SCAN+rVV10": {"on_each_member's_sign": {"agree": 3, "disagree": 0}, "on_each_pair's_order": {"agree": 2, "disagree": 1}, "mean_difference": 0.0733, "mean_absolute_difference_as_percent_of_the_mean_size": 8.8, "mean_absolute_difference_in_changes_between_members_as_percent_of_their_mean_size": 65.5}, "LDA against r²SCAN+rVV10": {"on_each_member's_sign": {"agree": 3, "disagree": 0}, "on_each_pair's_order": {"agree": 2, "disagree": 1}, "mean_difference": -0.14, "mean_absolute_difference_as_percent_of_the_mean_size": 26.5, "mean_absolute_difference_in_changes_between_members_as_percent_of_their_mean_size": 180.0}, "HSE06 against r²SCAN+rVV10": {"on_each_member's_sign": {"agree": 3, "disagree": 0}, "on_each_pair's_order": {"agree": 2, "disagree": 0, "too_close_to_tell": 1}, "mean_difference": 0.43, "mean_absolute_difference_as_percent_of_the_mean_size": 30.0, "mean_absolute_difference_in_changes_between_members_as_percent_of_their_mean_size": 69.1}}}, {"quantity": "the polar phase's d33 with its plane clamped, in pm/V", "methods_and_checks": ["DFT, for one domain at 0 K, from structures that the learned potential PET-MAD proposed. Each functional has its own relaxations. Signs are for an axis along the polarisation, as counted from the fluorite structure. This quantity wasn't checked against measurements in HfO2 or ZrO2."], "members": [{"member": "n = 0 (Zr30Al2O63)", "r²SCAN+rVV10": -4.19, "r²SCAN": -2.97, "PBEsol": -5.15, "LDA": -8.21, "HSE06": -2.5}, {"member": "n = 1 (Zr30Al2O62)", "note": "Its own record lists a doubt. The polar phase's softest strain has a modulus of 40 GPa in r²SCAN+rVV10, 45 GPa in r²SCAN, 48 GPa in PBEsol, 66 GPa in LDA and 49 GPa in HSE06, so the constants d that involve it are uncertain.", "r²SCAN+rVV10": -5.89, "r²SCAN": -3.8, "PBEsol": -4.47, "LDA": -3.65, "HSE06": -3.07}, {"member": "n = 2 (Zr30Al2O61)", "r²SCAN+rVV10": -3.17, "r²SCAN": -2.74, "PBEsol": -3.29, "LDA": -3.63, "HSE06": -2.48}], "agreement": {"margin": 0.05, "all methods": {"on_each_member's_sign": {"agree": 3, "disagree": 0}, "on_each_pair's_order": {"agree": 0, "disagree": 1, "too_close_to_tell": 2}}, "r²SCAN against r²SCAN+rVV10": {"on_each_member's_sign": {"agree": 3, "disagree": 0}, "on_each_pair's_order": {"agree": 3, "disagree": 0}, "mean_difference": 1.25, "mean_absolute_difference_as_percent_of_the_mean_size": 28.2, "mean_absolute_difference_in_changes_between_members_as_percent_of_their_mean_size": 61.0}, "PBEsol against r²SCAN+rVV10": {"on_each_member's_sign": {"agree": 3, "disagree": 0}, "on_each_pair's_order": {"agree": 2, "disagree": 1}, "mean_difference": 0.113, "mean_absolute_difference_as_percent_of_the_mean_size": 18.9, "mean_absolute_difference_in_changes_between_members_as_percent_of_their_mean_size": 87.5}, "LDA against r²SCAN+rVV10": {"on_each_member's_sign": {"agree": 3, "disagree": 0}, "on_each_pair's_order": {"agree": 1, "disagree": 1, "too_close_to_tell": 1}, "mean_difference": -0.747, "mean_absolute_difference_as_percent_of_the_mean_size": 50.7, "mean_absolute_difference_in_changes_between_members_as_percent_of_their_mean_size": 230.1}, "HSE06 against r²SCAN+rVV10": {"on_each_member's_sign": {"agree": 3, "disagree": 0}, "on_each_pair's_order": {"agree": 2, "disagree": 0, "too_close_to_tell": 1}, "mean_difference": 1.73, "mean_absolute_difference_as_percent_of_the_mean_size": 39.2, "mean_absolute_difference_in_changes_between_members_as_percent_of_their_mean_size": 78.3}}}, {"quantity": "the tetragonal phase's mean static permittivity", "methods_and_checks": ["DFT, for one domain at 0 K, from structures that the learned potential PET-MAD proposed. Each functional has its own relaxations. Against measurements, the static permittivity of stress-free cells in r²SCAN+rVV10 had errors of −31 to +145% (8 values) in HfO2 and its alloys and −11 to +27% (6 values) in ZrO2 and its alloys."], "members": [{"member": "n = 0 (Zr30Al2O63)", "r²SCAN+rVV10": 41.5, "r²SCAN": 47.1, "PBEsol": 44.3, "LDA": 36.4, "HSE06": 45.4}, {"member": "n = 1 (Zr30Al2O62)", "r²SCAN+rVV10": 40.6, "r²SCAN": 45.3, "PBEsol": 43.9, "LDA": 37.4, "HSE06": 43.1}, {"member": "n = 2 (Zr30Al2O61)", "r²SCAN+rVV10": 39.3, "r²SCAN": 43.0, "PBEsol": 42.5, "LDA": 36.9, "HSE06": 40.7}], "agreement": {"margin": 0.4, "all methods": {"on_each_member's_sign": {"agree": 3, "disagree": 0}, "on_each_pair's_order": {"agree": 1, "disagree": 2}}, "r²SCAN against r²SCAN+rVV10": {"on_each_member's_sign": {"agree": 3, "disagree": 0}, "on_each_pair's_order": {"agree": 3, "disagree": 0}, "mean_difference": 4.67, "mean_absolute_difference_as_percent_of_the_mean_size": 11.5, "mean_absolute_difference_in_changes_between_members_as_percent_of_their_mean_size": 86.4}, "PBEsol against r²SCAN+rVV10": {"on_each_member's_sign": {"agree": 3, "disagree": 0}, "on_each_pair's_order": {"agree": 2, "disagree": 0, "too_close_to_tell": 1}, "mean_difference": 3.1, "mean_absolute_difference_as_percent_of_the_mean_size": 7.7, "mean_absolute_difference_in_changes_between_members_as_percent_of_their_mean_size": 22.7}, "LDA against r²SCAN+rVV10": {"on_each_member's_sign": {"agree": 3, "disagree": 0}, "on_each_pair's_order": {"agree": 1, "disagree": 2}, "mean_difference": -3.57, "mean_absolute_difference_as_percent_of_the_mean_size": 8.8, "mean_absolute_difference_in_changes_between_members_as_percent_of_their_mean_size": 122.7}, "HSE06 against r²SCAN+rVV10": {"on_each_member's_sign": {"agree": 3, "disagree": 0}, "on_each_pair's_order": {"agree": 3, "disagree": 0}, "mean_difference": 2.6, "mean_absolute_difference_as_percent_of_the_mean_size": 6.4, "mean_absolute_difference_in_changes_between_members_as_percent_of_their_mean_size": 113.6}}}, {"quantity": "the monoclinic phase's mean static permittivity", "methods_and_checks": ["DFT, for one domain at 0 K, from structures that the learned potential PET-MAD proposed. Each functional has its own relaxations. Against measurements, the static permittivity of stress-free cells in r²SCAN+rVV10 had errors of −31 to +145% (8 values) in HfO2 and its alloys and −11 to +27% (6 values) in ZrO2 and its alloys."], "members": [{"member": "n = 0 (Zr30Al2O63)", "r²SCAN+rVV10": 19.0, "r²SCAN": 19.3, "PBEsol": 19.9, "LDA": 18.9, "HSE06": 18.6}, {"member": "n = 1 (Zr30Al2O62)", "r²SCAN+rVV10": 19.0, "r²SCAN": 19.2, "PBEsol": 19.9, "LDA": 19.0, "HSE06": 18.5}, {"member": "n = 2 (Zr30Al2O61)", "note": "Its own record lists a doubt. In PBEsol and LDA the monoclinic phase's gap is under 0.6 eV, where a functional's error in the gap can weigh heavily on the responses.", "r²SCAN+rVV10": 19.2, "r²SCAN": 19.4, "PBEsol": 20.4, "LDA": 19.6, "HSE06": 18.6}], "agreement": {"margin": 0.2, "all methods": {"on_each_member's_sign": {"agree": 3, "disagree": 0}, "on_each_pair's_order": {"agree": 0, "disagree": 0, "too_close_to_tell": 3}}, "r²SCAN against r²SCAN+rVV10": {"on_each_member's_sign": {"agree": 3, "disagree": 0}, "on_each_pair's_order": {"agree": 0, "disagree": 0, "too_close_to_tell": 3}, "mean_difference": 0.233, "mean_absolute_difference_as_percent_of_the_mean_size": 1.2, "mean_absolute_difference_in_changes_between_members_as_percent_of_their_mean_size": null}, "PBEsol against r²SCAN+rVV10": {"on_each_member's_sign": {"agree": 3, "disagree": 0}, "on_each_pair's_order": {"agree": 0, "disagree": 0, "too_close_to_tell": 3}, "mean_difference": 1.0, "mean_absolute_difference_as_percent_of_the_mean_size": 5.2, "mean_absolute_difference_in_changes_between_members_as_percent_of_their_mean_size": null}, "LDA against r²SCAN+rVV10": {"on_each_member's_sign": {"agree": 3, "disagree": 0}, "on_each_pair's_order": {"agree": 0, "disagree": 0, "too_close_to_tell": 3}, "mean_difference": 0.1, "mean_absolute_difference_as_percent_of_the_mean_size": 0.9, "mean_absolute_difference_in_changes_between_members_as_percent_of_their_mean_size": null}, "HSE06 against r²SCAN+rVV10": {"on_each_member's_sign": {"agree": 3, "disagree": 0}, "on_each_pair's_order": {"agree": 0, "disagree": 0, "too_close_to_tell": 3}, "mean_difference": -0.5, "mean_absolute_difference_as_percent_of_the_mean_size": 2.6, "mean_absolute_difference_in_changes_between_members_as_percent_of_their_mean_size": null}}}]}